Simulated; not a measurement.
{"formula": "Y6PtCu5", "space_group": "Cmmm", "property": "relaxed structure and formation energy", "method": {"name": "r²SCAN", "program": "dft", "known_error": "On alloys and other crystals with few anions or none in our tests, it missed measured formation enthalpies by 0.05 eV per atom and volumes by 1.5% on average. Its competing phases and elements may have used any of our builds. Put on one zero, their energies agreed within 0.13 meV per atom in nine of ten, but about one magnetic run in fifty ended in another state."}, "notes": ["A learned potential took the relaxation's first steps, and DFT finished it. No distortion of lower symmetry was looked for, except any that an order of spins or orbitals brings, so the crystal may be unstable against one.", "The values with spin–orbit coupling rest on a further run, with no atom moved. All the others leave it out.", "The hull is built from a list of measured and predicted phases of these elements, in the same method. Most of those were relaxed by a learned potential and then loosely by DFT, which in a few left the potential's cell as it was.", "In our tests the cohesive energies of 22 transition metals missed by 0.4 eV per atom on average, and a compound carries its elements' errors in proportion.", "The states at the Fermi level are averaged over about 0.1 eV.", "A label such as Y1 counts that element's sites, in the structure's order.", "The formation energy is relative to hcp Y (ferromagnetic in r²SCAN, unlike the real metal; the moments lower that metal by about 40 meV per Y atom), fcc Pt and fcc Cu.", "Our list of phases has no other structure of this formula, so none was compared."], "structure": {"cell": {"a": 4.893, "b": 14.695, "c": 6.954}, "sites": [["Y", "4k", 0, 0, 0.2479], ["Y", "8n", 0, 0.3342, 0.2496], ["Pt", "2b", 0.5, 0, 0], ["Cu", "2c", 0.5, 0, 0.5], ["Cu", "4i", 0, 0.1724, 0], ["Cu", "4j", 0, 0.1637, 0.5]], "relaxed_in": "r²SCAN", "before_relaxation": {"source": "a calculated one from the Alexandria database", "space_group": "Cmmm", "cell": {"a": 4.92, "b": 14.836, "c": 6.979}, "sites": [["Y", "4k", 0, 0, 0.248], ["Y", "8n", 0, 0.3345, 0.2502], ["Pt", "2b", 0.5, 0, 0], ["Cu", "2c", 0.5, 0, 0.5], ["Cu", "4i", 0, 0.173, 0], ["Cu", "4j", 0, 0.1646, 0.5]]}}, "values": {"formation_energy_eV_per_atom": -0.411, "energy_above_hull_meV_per_atom": 30, "cohesive_energy_eV_per_atom": 4.57, "band_gap_eV": 0.0, "states_at_fermi_level_per_eV_per_atom": 0.56, "unenhanced_sommerfeld_coefficient_mJ_per_K2_per_mol_of_atoms": 1.33, "density_g_per_cm3": 6.95, "volume_Å3_per_atom": 20.84, "magnetic_order": "none", "formation_energy_with_spin_orbit_eV_per_atom": -0.408, "band_gap_with_spin_orbit_eV": 0.0, "states_at_fermi_level_with_spin_orbit_per_eV_per_atom": 0.56, "dimensions_of_bonding": 3, "is_polar": false, "nearest_neighbours_Å": {"Y–Cu": 2.94, "Y–Pt": 2.99}, "neighbours": {"Y1": "6 Cu (2 at 2.98, 2 at 3.01 and 2 at 3.06 Å), 2 Pt at 2.99 Å and 6 Y (5 at 3.45 and 1 at 3.51 Å)", "Y2": "7 Cu at 2.94 to 3.05 Å, 1 Pt at 2.99 Å and 6 Y (2 at 3.45, 1 at 3.47 and 3 at 3.48 Å)", "Pt": "8 Y at 2.99 Å and 6 Cu (2 at 3.48 and 4 at 3.52 Å)", "Cu1": "8 Y (4 at 2.99 and 4 at 3.01 Å), 4 Cu at 3.43 Å and 2 Pt at 3.48 Å", "Cu2": "8 Y (2 at 2.94, 4 at 3.00 and 2 at 3.06 Å), 4 Cu (2 at 3.35 and 2 at 3.48 Å) and 2 Pt at 3.52 Å", "Cu3": "8 Y (2 at 2.98, 4 at 3.00 and 2 at 3.05 Å) and 6 Cu (2 at 3.43, 2 at 3.48 and 2 at 3.52 Å)"}, "lowest_mixture_of_other_formulas": [{"formula": "YCu", "space_group": "Pnma", "share_of_atoms": 0.667, "formation_energy_eV_per_atom": -0.242, "structure_is_from": "the Materials Project"}, {"formula": "Y2PtCu", "space_group": "P2_1/m", "share_of_atoms": 0.333, "formation_energy_eV_per_atom": -0.838, "structure_is_from": "Alexandria"}], "energy_above_that_mixture_meV_per_atom": 30}, "notes_on_the_results": {"notes": ["The relaxed crystal is itself among the listed phases, one from Alexandria.", "No lower state came from starting with parallel or opposed spins."]}, "run_times": {"relaxation_and_ground_state": ["The learned potential PET-MAD, first guess at the structure, which DFT may not use (12 atoms): 15 s on 4 vCPUs (AMD EPYC).", "r²SCAN single point, 8 runs (12 atoms): from 15 s (144 k-points, light settings) to 33 s (144 k-points, spin-polarised, light settings) on 4 vCPUs (AMD EPYC), summing to 3.3 min.", "r²SCAN single point, 3 runs: from 11 s (12 atoms, 360 k-points) to 21 s (24 atoms, 72 k-points, spin-polarised, light settings) on 16 vCPUs (AMD EPYC), summing to 45 s.", "r²SCAN relaxation (12 atoms, 160 k-points, 4 steps): 11 s on 16 vCPUs (AMD EPYC).", "r²SCAN single point with band energies (12 atoms, 200 k-points, bands at 190 k-points): 20 s on 16 vCPUs (AMD EPYC).", "r²SCAN single point with density of states (12 atoms, 72 k-points, 576-point k-mesh for the density of states): 12 s on 16 vCPUs (AMD EPYC).", "r²SCAN+SOC single point with density of states (12 atoms, 72 k-points, 576-point k-mesh for the density of states): 39 s on 16 vCPUs (AMD EPYC).", "Together these used 48 vCPU-minutes."]}}